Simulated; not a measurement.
{"formula": "Cs2H2P2O7", "space_group": "C2/c", "property": "Bader charges", "method": {"name": "r²SCAN, with Bader's analysis of the density", "program": "our DFT code", "known_error": "In our tests on over 100 crystals, our DFT code's and VASP's mean charges of an element differed by 0.01 e in the median, and by about 0.3 e at most, in perchlorates, where our DFT code's match a calculation with all the electrons."}, "notes": ["Sites are numbered by element in the order of the structure's list, and are given only where an element's atoms differ by 0.05 e or more.", "A Bader charge is not an oxidation state: in a salt it's usually smaller, and in an alloy it also counts how the atoms share the space.", "Our own script averages the atoms' charges, and gives any maximum of the density on a bond between two like atoms of a non-metal or metalloid to those atoms.", "The remaining notes are on the crystal's structure and ground state.", "The gap in r²SCAN is typically 20 to 30% too narrow, by our tests."], "values": {"mean_charges_e": {"Cs": 0.91, "H": 0.66, "P": 3.85, "O": -1.55}, "charges_of_unlike_sites_e": {"O1": -1.62, "O2": -1.55, "O3": -1.49, "O4": -1.57}, "mean_basin_volumes_Å3": {"Cs": 35.8, "H": 1.3, "P": 3.0, "O": 17.9}}, "structure": {"cell": {"a": 8.013, "b": 9.005, "c": 11.486, "beta": 90.51}, "sites": [["Cs", "8f", 0.0052, 0.228, 0.0217], ["H", "8f", 0.1919, 0.1986, 0.7382], ["P", "8f", 0.184, 0.4858, 0.7376], ["O", "4e", 0, 0.439, 0.25], ["O", "8f", 0.1872, 0.3426, 0.8054], ["O", "8f", 0.2054, 0.1012, 0.6933], ["O", "8f", 0.2243, 0.4809, 0.611]], "relaxed_in": "r²SCAN", "starting_structure": "a measured one from the Crystallography Open Database"}, "ground_state": {"method": "r²SCAN", "program": "our DFT code", "energy_above_hull_meV_per_atom": 0, "magnetic_order": "none"}, "run_times": {"this_property": ["Our DFT code, r²SCAN single point with Bader charges (26 atoms, 96 k-points): 17 s on 16 vCPUs (AMD EPYC)."]}}